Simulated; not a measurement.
{"formula": "MgZnS2", "space_group": "Cm", "property": "lattice thermal conductivity", "of": {"temperature_K": 600}, "method": {"name": "the phonons' Boltzmann equation with three-phonon, four-phonon and isotope scattering, and wave-like tunnelling between branches, on forces from r²SCAN", "program": "The DFT code, phono3py 4.13 and FourPhonon 1.3, with our own scripts for the force constants", "known_error": "In our test of r²SCAN near 300 K on 44 crystals that are bonded in three dimensions, it lay typically 13% above single crystals' measured values and 50% above polycrystals', and one in ten was off by a factor of 2."}, "notes": ["Mg and Zn are ordered here on sites with like surroundings, over which a real sample may mix them at random. The conductivity is the ordered model's. Scattering by disorder is left out, so the disordered alloy's may be several times lower, above all where it mixes unlike masses.", "The conductivity is a mean over directions, for the perfect lattice as it is at 0 K, whether or not that survives to this temperature.", "The force constants were fitted to the forces in 178 randomly displaced supercells, with Born charges found by perturbation theory with r²SCAN.", "The strongest bonds set the cubic forces' share, which says little of a loosely held atom.", "The carriers' medians are weighted by the heat that each mode carries, and that of the free path needn't be the product of the other two. These medians follow whichever modes still carry the heat, so more scattering can raise them.", "Branches are counted from the lowest at each wavevector.", "The phonons' mesh has 1,350 wavevectors, and a listed mode's share of the heat is that of all its equivalent wavevectors together. The modes nearest Γ also stand for the longer waves that the mesh misses, so their shares, and those of the lowest frequencies, depend on the mesh. The four-phonon rates are sampled at random, so the lifetime and share of a mode that is scattered mostly that way can be far off.", "Tunnelling between branches is in the conductivity, and is left out of the shares of the heat and of the medians.", "An element's sites are numbered in the order in which the structure lists them.", "Wavevectors q are in the reciprocal axes of the conventional cell.", "The remaining notes are on the crystal's structure and ground state.", "The gap in r²SCAN is typically 20 to 30% too narrow, by our tests."], "structure": {"cell": {"a": 12.955, "b": 3.899, "c": 6.781, "beta": 99.9}, "sites": [["Mg", "2a", 0, 0, 0], ["Mg", "2a", 0.2462, 0, 0.7398], ["Zn", "2a", 0.4947, 0, 0.4924], ["Zn", "2a", 0.7485, 0, 0.249], ["S", "2a", 0.1913, 0, 0.0678], ["S", "2a", 0.4372, 0, 0.8008], ["S", "2a", 0.6784, 0, 0.5451], ["S", "2a", 0.9322, 0, 0.3161]], "relaxed_in": "r²SCAN", "starting_structure": "a calculated one from the Alexandria database"}, "values": {"conductivity_W_per_m_K": 6.2, "conductivity_by_axis_W_per_m_K": {"a": 6.1, "b": 7.0, "c": 5.5}, "isotopically_pure_conductivity_W_per_m_K": 6.2, "conductivity_in_100_nm_grains_W_per_m_K": 3.8, "conductivity_by_axis_within_one_100_nm_grain_W_per_m_K": {"a": 3.5, "b": 4.7, "c": 3.2}, "frequency_below_which_heat_is_carried_in_100_nm_grains_cm-1": {"50%": 67, "90%": 147}, "percent_of_heat_by_the_lowest_three_branches_in_100_nm_grains": 67, "lattice_thermal_diffusivity_mm2_per_s": 3.2, "isochoric_heat_capacity_MJ_per_m3_K": 1.9, "heat_carriers": {"median_free_path_nm": 56, "median_speed_km_per_s": 3.0, "median_lifetime_ps": 18, "percent_of_heat_capacity_that_carries_half_the_heat": 0.83}, "frequency_below_which_heat_is_carried_cm-1": {"50%": 48, "90%": 128}, "percent_of_heat_by_frequency_cm-1": {"0 to 20": 9, "20 to 40": 28, "40 to 60": 25, "60 to 80": 16, "80 to 100": 6, "100 to 120": 5, "120 to 140": 5, "140 to 160": 3, "over 160": 4}, "percent_of_heat_by_branch": {"1": 30, "2": 29, "3": 20, "4": 3, "5": 2, "6": 3, "7 to 24": 13}, "modes_that_carry_the_most_heat": [{"branch": 3, "at": "q = (1/5, 0, 0)", "equivalent_wavevectors": 2, "frequency_cm-1": 34, "speed_km_per_s": 6.4, "lifetime_ps": 60, "percent_of_heat": 2.5}, {"branch": 3, "at": "q = (0, 1/15, 0)", "equivalent_wavevectors": 2, "frequency_cm-1": 34, "speed_km_per_s": 5.9, "lifetime_ps": 58, "percent_of_heat": 2.4}, {"branch": 3, "at": "q = (0, 0, 1/9)", "equivalent_wavevectors": 2, "frequency_cm-1": 32, "speed_km_per_s": 5.9, "lifetime_ps": 49, "percent_of_heat": 1.9}, {"branch": 2, "at": "q = (0, 0, 1/9)", "equivalent_wavevectors": 2, "frequency_cm-1": 18, "speed_km_per_s": 3.2, "lifetime_ps": 150, "percent_of_heat": 1.7}, {"branch": 2, "at": "q = (0, 1/15, 1/9)", "equivalent_wavevectors": 4, "frequency_cm-1": 25, "speed_km_per_s": 4.2, "lifetime_ps": 48, "percent_of_heat": 1.7}, {"branch": 2, "at": "q = (1/5, 1/15, 0)", "equivalent_wavevectors": 4, "frequency_cm-1": 28, "speed_km_per_s": 3.8, "lifetime_ps": 55, "percent_of_heat": 1.6}, {"branch": 3, "at": "q = (1/5, 1/15, 0)", "equivalent_wavevectors": 4, "frequency_cm-1": 44, "speed_km_per_s": 5.7, "lifetime_ps": 25, "percent_of_heat": 1.6}, {"branch": 2, "at": "q = (1/5, 0, −1/9)", "equivalent_wavevectors": 2, "frequency_cm-1": 22, "speed_km_per_s": 4.1, "lifetime_ps": 79, "percent_of_heat": 1.4}], "heat_capacity_weighted_anharmonic_linewidth_percent_of_frequency": 2.7, "cubic_forces_at_classical_thermal_displacements_percent_of_harmonic": 30, "four_phonon_percent_of_heat_carrying_phonons_scattering": 16, "tunnelling_percent_of_conductivity": 3}, "ground_state": {"method": "r²SCAN", "program": "dft", "energy_above_hull_meV_per_atom": 28, "magnetic_order": "none"}, "notes_on_the_results": {"notes": ["The conductivity would be 19% higher without four-phonon scattering, and 1% lower in the relaxation-time approximation.", "Our own correction for the longest sound waves, which phono3py's mesh samples poorly, gives 12% of the conductivity.", "The grains' walls are taken to scatter every phonon. The conductivity in grains includes 0.21 W/(m K) of tunnelling, which was calculated again with the walls' scattering added to the modes' widths. The values by axis within one grain include tunnelling.", "Tunnelling isn't calculated again for the mean values without four-phonon scattering and with one isotope of each element, but is held at 0.21 W/(m K).", "By the fitted force constants, the lowest optical mode at Γ is 74 cm⁻¹, moving the atoms mostly along b, with 63% of its kinetic energy on Zn (35% on Zn2 and 28% on Zn1) and 29% on S (11% on S1); and the lowest mode of the waves that double the cell, at the zone-boundary point q = (1, 0, 0), is 56 cm⁻¹, moving the atoms mostly along b, with 61% of its kinetic energy on Zn (37% on Zn1 and 25% on Zn2) and 32% on S (15% on S4). A mode can be low because its atoms are heavy, so these shares needn't show which atom is held most loosely.", "A separate calculation of its harmonic spectrum, by frozen waves, found no imaginary mode at its own wavevectors."]}, "run_times": {"this_property": ["Drawing of randomly displaced supercells: 1 s on 4 vCPUs (AMD EPYC).", "r²SCAN single point, 112 runs: from 9 s (24 atoms, 12 k-points) to 28 s (40 atoms, 2×2×2 k-mesh) on 4 vCPUs (AMD EPYC), summing to 32 min.", "r²SCAN single point, 70 runs: from 6 s (32 atoms, 15 k-points) to 22 s (40 atoms, 12 k-points) on 16 vCPUs (AMD EPYC), summing to 13 min.", "r²SCAN DFPT permittivity and Born charges with their ground state (8 atoms, 60 k-points, further k-points of its own for the field's response): 20 s on 16 vCPUs (AMD EPYC).", "phono3py and FourPhonon, phonon Boltzmann transport with three-phonon scattering and randomly sampled four-phonon processes, after a fit of force constants to given forces (8 atoms, 1,350 three-phonon q-points): 6.1 min on 16 vCPUs (AMD EPYC).", "Together these used 7.3 vCPU-hours."]}}